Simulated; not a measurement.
{"formula": "SrLaAg2", "space_group": "P4/mmm", "property": "optical response and colour of a metal", "method": {"name": "r²SCAN", "program": "dft", "known_error": "In our tests on 21 metals, its reflectance near 633 nm missed the measured one by 4 percentage points in the median, but by 19 to 28 in copper, TiN and AuAl₂, and in an earlier test by 38 in VN."}, "notes": ["The spectrum is that of independent particles, without local fields or spin–orbit coupling. The free electrons' damping isn't calculated, but taken as 0.1 eV. The transitions between bands are smeared by 0.1 eV, and their lifetimes, which would smooth peaks and dips, are left out.", "A reflectance is a flat surface's at normal incidence, and the colour is that of its mirror reflection in daylight. They and ε are means over polarisations. The film is free-standing and has that mean ε, and the sunlight is AM1.5G. The sphere is far smaller than the wavelength, and a value for a range is a mean over photon energy.", "r²SCAN puts the filled d bands of Ag too high, so any transitions from them begin too low, in a true metal by some tenths of an eV. r²SCAN misplaces the f levels of La, so the transitions from or to them are unreliable.", "The lowest plasmon is taken as the first energy at which ε₁ rises through zero with an ε₂ under 2, or under 5 if that zero is sharp. The strongest peak of energy loss can lie far higher. Over 8 eV ε₁ often grazes zero, so the plasmon can be many eV wide, and another zero could have counted. Its energy hasn't been tested against measurement."], "caution": "The crystal's structure or ground state is in some doubt; see the notes after the results.", "values": {"unscreened_plasma_energy_of_free_electrons_eV": 4.26, "least_unscreened_plasma_energy_over_polarisations_eV": 3.58, "polarisation_of_plasmon_and_onset": "across c", "lowest_plasmon_eV": 10.5, "interband_onset_eV": null, "reflectance_percent": {"450 nm": 41, "550 nm": 48, "633 nm": 54, "650 nm": 54}, "permittivity_at_633_nm": {"ε1": -4.5, "ε2": 10}, "interband_ε2": {"0.5 eV": 36, "0.75 eV": 46, "1 eV": 23, "1.25 eV": 15, "1.5 eV": 11, "2 eV": 9.7, "3 eV": 7.0, "5 eV": 4.8}, "plasmonic_quality_−ε1/ε2_at_633_nm": 0.43, "colour_CIELAB": {"L*": 75, "a*": 5, "b*": 8, "C*": 9}, "sunlight_absorbed_by_an_opaque_piece_percent": 42, "daylight_through_a_10_nm_film_percent": 46, "width_of_hyperbolic_range_eV": 0.0, "absorption_of_a_small_sphere_in_water_um2_per_um3": {"400 to 700 nm": 31, "700 to 1350 nm": 8.6}, "mean_interband_ε2_from_800_to_2500_nm": 26}, "structure": {"cell": {"a": 3.852, "c": 7.781}, "sites": [["Sr", "1a", 0, 0, 0], ["La", "1b", 0, 0, 0.5], ["Ag", "2h", 0.5, 0.5, 0.2752]], "relaxed_in": "r²SCAN", "starting_structure": "a calculated one from the Alexandria database"}, "ground_state": {"method": "r²SCAN", "program": "dft", "energy_above_hull_meV_per_atom": 21, "magnetic_order": "none"}, "notes_on_the_results": {"notes": ["The free electrons' plasma energy is 4.26 eV (4.6 across c and 3.6 along c). The plasmon is given for light polarised across c, where the crystal conducts best. That polarisation's ε₁ first rises through zero at 3.77 eV, but with an ε₂ of 4.3 that is too damped to count as a plasmon. With such a loss a zero counts only if its width is under a fifth of its energy, and this one's width is 1.52 eV. The lowest zero that is sharp, or has little loss, is the plasmon at 10.50 eV.", "For light polarised across c, the ε₂ of the transitions between bands is already over 1 at 0.3 eV, the lowest energy that is looked at, so no onset is given. A clear window, in which it stays under 1 just above the plasmon, is looked for only where the plasmon lies under 5 eV.", "At 633 nm, depending on the polarisation, it reflects 55% across c and 53% along c, a contrast of 2 points.", "The absorption of a small sphere of it in water has no strong, clear peak between 0.5 and 5 eV, but rises to 89 μm² per μm³ by 5 eV. The sphere's plasmon needs ε₁ near −3.5 and a small ε₂.", "From 2.99 eV to 3.68 eV, ε₁ is negative for one polarisation and positive for another, and that is the widest of several such stretches. But to count as hyperbolic it has to be larger in size than ε₂ in both, and no such range is 0.05 eV wide. Within that stretch it comes nearest at 3.36 eV, where ε is −1.9 + 5.2i across c and 1.5 + 6.5i along c.", "The remaining notes are on the crystal's structure and ground state.", "Learned potentials relaxed some other structures of this formula and put them higher, and DFT didn't calculate them, so one may still be lower."]}, "run_times": {"this_property": ["r²SCAN single point with independent-particle optics (4 atoms, 512 k-points, 80 bands, k·p interpolation between the k-points): 37 s on 4 vCPUs (AMD EPYC)."]}}